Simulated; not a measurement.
{"fragment": "SiH2", "formula": "SiH2", "face": "tetragonal MoSi₂(110)", "about": "Part of a network of reactions for the thermal atomic layer deposition of MoSi2 on itself. The slab was cut from the crystal at rev-vdW-DF2's lattice (a = 3.215, c = 7.867 Å), and is 6.8 Å thick, with its lowest 50% of atoms held and Mo and Si outermost. In rev-vdW-DF2 its surface energy is 8% above that of the lowest face that was tried, (112), at chemical potentials midway between those of the film's equilibria with its two neighbouring solids. In rev-vdW-DF2's tests of this slab with Cl, CO and an adatom, a finer k-mesh than the energies' moved an energy of adsorption by up to 0.005 eV (0.2%), a wider cell (where the site was the same) by 0.007 eV (0.3%), and more held layers by 0.04 eV (2.1%), where the percentages are of those energies' mean size. The film is taken to be this form of the crystal, though it may grow in another, or be amorphous.", "method": "Plane-wave PAW DFT. rev-vdW-DF2 made the structures and vibrations, from starts that learned potentials proposed, and r²SCAN+rVV10, optB88-vdW and RPBE are single points on those structures. optB88-vdW is close kin to rev-vdW-DF2, so their agreement shows little, and RPBE has no dispersion, so it binds large fragments too weakly. A star marks what is adsorbed. Each fragment is alone in its cell on a clean face, where a film that grows is crowded and rough. Energies are electronic, with no zero-point energy unless they say so. The slab is Mo28Si56, with its lowest 42 atoms held, in a cell of 1.25 nm² by 22.5 Å, with a dipole correction. Its k-mesh is 2×2 shifted for structures and 3×3 for energies, which are extrapolated from a Gaussian smearing of 0.2 eV. Each energy had a search for lower electronic states. rev-vdW-DF2's also tested for a magnet, and the other methods have spin only where it found one. Free molecules and solids were relaxed in rev-vdW-DF2 too, in cells and meshes of their own, and each method has one cutoff for them and the slab. Atoms count as bonded within 1.22 times the sum of their covalent radii plus 0.1 Å, and hollows of different stacking aren't told apart. Wavenumbers are with the slab held still, so by the reduced mass the stretch of a bond to one of its atoms is too low, by up to about half where that atom is much the lighter.", "search": "The learned potential PET-MAD relaxed 32 starts, which were made by docking it at random sites. It then tried 16 changes to the lowest. Another learned potential relaxed 96 more starts. DFT relaxed 4 of the proposed structures.", "known_errors": ["Against 9 binding energies of H, O and small molecules on Ru, Rh and Ir, derived from measurements, the mean absolute error was 0.33 eV (29% of the mean size) in rev-vdW-DF2, 0.49 (43%) in r²SCAN+rVV10, 0.33 (29%) in optB88-vdW and 0.29 (25%) in RPBE. In rev-vdW-DF2, all of them were too strong. RPBE's error is mostly that of NH₃ and two alkanes, which it binds too weakly or not at all. In rev-vdW-DF2, 7 differences between them of over 0.2 eV (0.61 on average) were 25% off, and 100% had the right sign. So rev-vdW-DF2 missed our pass mark (0.2 eV and 25%, with differences under 50% off and 85% right in sign). Trends between faces are barely tested. No measured case had a halogen, a precursor or a large ligand, or was on Mo or a compound.", "A random 75 early fragments were searched again, about three times as hard and from another seed. In rev-vdW-DF2 that found a state over 0.1 eV lower (3% of a mean formation energy) in 6 of them, by at most 0.8 eV. The larger ones among them had had about 50 to 65 starts on PET-MAD, where later ones have 112."], "first_starts_that_became_something_else_on_PET-MAD": {"SiH* + H*": 6, "2 H* + Si*": 3}, "formation_energy_eV": {"reaction": "SiH4(g) → SiH2* + H2(g)", "rev-vdW-DF2": -1.06, "r²SCAN+rVV10": -1.15, "optB88-vdW": -0.92, "RPBE": -0.6, "range": "0.55 eV, 59% of their mean size (0.23 eV without RPBE)", "signs": "agree"}, "in_rev-vdW-DF2": {"bonded": "Si to 1 Mo and 2 Si; H to 1 Mo", "bonds_to_the_slab_Å": {"Si1–Si(s)": [2.28, 2.28], "Si1–Mo(s)": [2.61], "H3–Mo(s)": [1.84]}, "own_bonds_Å": {"Si1–H2": 1.49, "Si1–H3": 1.8}, "bader_charge_e": -0.37, "bader_charges_e": {"Si1": 0.7, "H2": -0.61, "H3": -0.46}, "work_function_eV": {"clean": 4.45, "with_it": 4.42}, "d_band_centre_of_the_bonded_atoms_when_clean_eV": -0.11, "largest_move_of_a_slab_atom_Å": 0.2, "wavenumbers_cm-1": "184 269 361 419 459 536 804 1501 2135", "poses_and_their_eV_above_it_on_the_structures_mesh": [["Si to 1 Mo and 2 Si; H to 1 Mo", 0.0], ["Si to 2 Mo and 2 Si; H to 1 Mo", 0.26], ["Si to 1 Mo and 2 Si", 0.44]], "structure_Å": "Si1 0.00 0.00 1.72; H2 0.03 0.17 3.20; H3 -0.35 -1.76 1.80; Si(s) 1.51 0.15 0.02; Si(s) -1.35 0.70 0.02; Mo(s) -0.37 -1.91 -0.03"}, "run_times": ["a search for a fragment's poses with the learned potential PET-MAD (87 atoms): 109 s on 16 vCPUs (Intel Xeon).", "relaxations with a learned potential, and not DFT (87 atoms): 17 s on one shared H100.", "rev-vdW-DF2 relaxation of a slab, 5 runs (84 to 87 atoms): 23 to 248 s each on 16 vCPUs (AMD EPYC, Intel Xeon).", "rev-vdW-DF2 single point on a slab, with a search for lower electronic states, 3 runs (84 to 87 atoms): 35 to 660 s each on 16 vCPUs (AMD EPYC, Intel Xeon).", "r²SCAN+rVV10 single point on a slab, with a search for lower electronic states, 2 runs (84 to 87 atoms): 211 to 251 s each on 16 vCPUs (AMD EPYC, Intel Xeon).", "optB88-vdW single point on a slab, with a search for lower electronic states, 2 runs (84 to 87 atoms): 63 to 102 s each on 16 vCPUs (Intel Xeon).", "RPBE single point on a slab, with a search for lower electronic states, 2 runs (84 to 87 atoms): 40 to 101 s each on 16 vCPUs (AMD EPYC, Intel Xeon).", "rev-vdW-DF2 force constants of an adsorbate by finite differences in the DFT code (87 atoms): 335 s on 16 vCPUs (Intel Xeon)."]}